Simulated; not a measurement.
{"formula": "RbBaUO4", "space_group": "I4mm", "property": "band gap", "method": {"name": "HSE06, without phonons or spin–orbit coupling", "program": "dft", "known_error": "We have no test on such magnets, and in our tests on four magnetic dioxides of actinides HSE06 missed the measured gap by 0.3 eV on average."}, "notes": ["Whether the gap is direct is judged in the zone of the magnetic cell, which is twice as large as the crystal's primitive cell and folds its bands.", "Spin–orbit coupling, which is left out, splits a partly filled f shell, and may change this gap markedly.", "The remaining notes are on the crystal's structure and ground state.", "The ground state's moments on uranium are the spins alone, without the orbital moments that spin–orbit coupling brings. The real moments on uranium, and their order, may be quite different, or they may vanish.", "r²SCAN+U can choose the wrong magnetic order, or give one to a crystal that really has none."], "values": {"band_gap_eV": 3.65, "gap_type": "indirect, but nearly direct", "least_direct_gap_eV": 3.68, "band_gap_with_spin_orbit_eV": null, "sizes_of_the_largest_moments_within_atomic_spheres_μB": {"U": 0.85}}, "structure": {"cell": {"a": 4.41, "c": 13.506}, "sites": [["Rb", "2a", 0, 0, 0], ["Ba", "2a", 0, 0, 0.2981], ["U", "2a", 0, 0, 0.6461], ["O", "2a", 0, 0, 0.4943], ["O", "2a", 0, 0, 0.7987], ["O", "4b", 0, 0.5, 0.1594]], "relaxed_in": "r²SCAN+U (U = 1 eV on uranium)", "starting_structure": "a calculated one from the Alexandria database"}, "ground_state": {"method": "r²SCAN+U", "program": "dft", "energy_above_hull_meV_per_atom": 0, "band_gap_eV": 2.36, "band_gap_with_spin_orbit_eV": 1.96, "magnetic_order": "antiferromagnetic"}, "notes_on_the_results": {"notes": ["HSE06 with spin–orbit coupling isn't set up here for magnets. The change that the coupling makes in r²SCAN+U would leave a gap of 3.25 eV, but what it does to this partly filled shell there needn't hold in HSE06."]}, "run_times": {"this_property": ["HSE06 single point with band energies, 2 runs (14 atoms, 36 k-points, bands at 3 k-points, spin-polarised): 2.6 to 2.8 min each on 16 vCPUs (AMD EPYC).", "PBEsol+U single point, 2 runs (14 atoms, 3×3×3 k-mesh, spin-polarised): 12 to 13 s each on 4 vCPUs (AMD EPYC).", "PBEsol+U search for the lowest filling of the orbitals (14 atoms, 3×3×3 k-mesh, spin-polarised, light settings): 15 s on 4 vCPUs (AMD EPYC).", "Together these used 90 vCPU-minutes."]}}